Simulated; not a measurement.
{"material": "amorphous SiO₂/largely crystalline HfO₂ with an oxide layer of 50% Sn and 50% Sr", "family": "dipole layers between amorphous silica and largely crystalline hafnia", "design": {"dopant": "Sr", "codopant": "Sn", "share": 50}, "added_cations_1e14_per_cm2": {"Sn": 3.63, "Sr": 3.63}, "method": "Learned potentials made this structure. NEP89 quenched the two films, and PET-MAD relaxed them, and then, with every mass set to 25 u, melted the middle of the stack at 5000 K, held it at 3200 K for 4.5 ps, cooled it to 1400 K in 9 ps and then to 100 K, and relaxed it. r²SCAN at 500 eV (PAW, Γ point, dipole correction) then relaxed it for up to 12 steps, towards 0.12 eV/Å. Atoms tagged 0 stayed where the potentials put them, and those tagged 2 moved as one body. The undoped stacks' and crystalline oxides' values were calculated beforehand in the DFT code, with the same PAW files. A threshold shift is the vacuum step of a blank, which is the same stack with a layer of HfO₂, less this stack's.", "check_against_measurements": "This method missed its check: for six elements, differences between mean shifts were 0.32 V off, where 0.25 was allowed and predicting no change gives 0.44. That supports a large change's direction, and not its size. The other quantities are unchecked. No measured shift was compared for Sn. Measured with Sr alone, in other stacks: the most negative of five caps of unknown dose (Kirsch et al., Applied Physics Letters, 2008), whose shifts were 0.25 to 0.6 V in size (Sivasubramani et al., VLSI Symposium 2007).", "limits": "There is no silicon channel, gate metal or fixed charge, and the layer was put at the interface by hand. The potentials have no explicit long-range electrostatics. PET-MAD's energies favour large dipoles more than r²SCAN's do, so it probably exaggerates differences between layers. The slab's free faces can set its gap. The melt's height is fixed by an assumed volume for each oxide, which the added thickness mostly repeats.", "note": "This is one small glass. Its step scatters from glass to glass by 0.6 to 1.2 V, depending on the layer, so only the mean of many is a prediction. A state's shares are as the DFT code divides it among the atoms, and another division would give other shares.", "zero_of_the_shifts": "The blank only adds HfO₂ to HfO₂, which should shift nothing, yet its vacuum step lies 0.26 ± 0.05 V from that of the stack with no layer, for an unknown cause. So the zero of these shifts is unsure by about that much, and those from the blank were mostly more negative than the measured ones.", "threshold_shift_of_all_cells_V": {"mean": -0.624, "standard_error": 0.077, "cells": 123, "mean_from_the_stack_with_no_layer": -0.378}, "r2SCAN": {"vacuum_step_hafnia_less_silica_eV": -2.653, "slab_gap_eV": 2.635, "highest_filled_state_shares": {"O": 0.94, "Si": 0.04, "Hf": 0.0, "Sr": 0.01, "Sn": 0.0}, "lowest_empty_state_shares": {"O": 0.6, "Si": 0.01, "Hf": 0.08, "Sr": 0.02, "Sn": 0.29}, "threshold_shift_V": 1.655, "largest_force_left_eV_per_angstrom": 0.06, "dopants": {"Sn": {"effective_coordination_number": 4.9, "oxygen_bond_angstrom": 2.028, "share_of_its_oxygens_on_Si": 0.33, "share_of_its_oxygens_on_Hf": 0.61}, "Sr": {"effective_coordination_number": 5.4, "oxygen_bond_angstrom": 2.548, "share_of_its_oxygens_on_Si": 0.58, "share_of_its_oxygens_on_Hf": 0.42}}, "Si_O_Si_bridges": 42, "oxygens_on_one_Si": 12, "O_O_bonds": 0}, "structure_from_the_learned_potentials": {"cell_angstrom": [10.5, 10.5, 29.0], "elements": "O O Si Si Si Si O Si O O O Si O O O O O O O O Si Si Si Si O O O O O O O Si O O O O O O Si O Si O O O Si Si Si Si O O Si Si Si O O O Si O O O O O O Si Si Si O O O O O O Hf O O O Hf O Hf O O Hf Hf O Hf O O O O Hf O Hf Hf O O O O O O O O O O O O O O O O Hf O O Hf Hf O Hf O O O O Hf Hf Hf O Hf Hf Hf Hf O O O O O O Hf O O O O Hf Hf O O Hf O Sr Sn Sn O O O O O O O Sn Sn Sr Sr Sr O O O O", "tags": "01000011111001110101001001000010001001101101101111101111101100010011000011211122222122212221112211222121211111121222211212121221121122211211212111111111111111111111", "positions_angstrom": [[1.488, 1.186, 6.851], [3.47, 1.299, 9.928], [5.208, 3.607, 6.196], [2.001, 6.512, 8.416], [0.108, 1.765, 7.546], [2.524, 10.424, 6.626], [0.555, 3.6, 11.275], [5.719, 1.322, 13.018], [6.099, 6.787, 14.742], [5.318, 5.003, 12.602], [4.238, 5.013, 14.983], [10.142, 4.735, 7.846], [2.964, 9.984, 8.144], [0.014, 6.003, 11.284], [4.785, 9.466, 9.846], [8.999, 10.255, 10.562], [0.076, 7.246, 5.052], [1.175, 7.178, 15.259], [6.92, 10.474, 6.064], [6.803, 4.256, 14.742], [5.449, 0.636, 6.398], [6.545, 5.991, 6.337], [4.096, 4.827, 11.496], [3.738, 6.014, 6.06], [5.057, 3.62, 7.812], [6.667, 3.756, 9.812], [7.717, 6.801, 5.581], [5.443, 2.107, 5.719], [2.614, 6.814, 5.228], [1.752, 9.341, 5.694], [2.492, 7.21, 9.763], [5.653, 4.68, 8.875], [9.348, 0.839, 7.037], [1.266, 7.563, 7.42], [6.933, 8.577, 10.728], [9.539, 5.99, 7.025], [3.376, 6.123, 7.645], [4.222, 8.138, 11.808], [9.858, 4.6, 10.844], [9.103, 8.836, 6.167], [5.458, 9.107, 11.232], [0.456, 1.773, 9.108], [10.342, 3.314, 7.066], [6.685, 0.957, 14.345], [5.617, 5.268, 14.222], [9.23, 7.217, 5.981], [7.481, 3.223, 11.119], [8.194, 0.372, 14.501], [3.273, 3.43, 11.521], [9.369, 4.51, 9.266], [9.498, 0.896, 11.556], [4.172, 0.146, 9.023], [2.796, 7.412, 11.338], [6.956, 5.715, 17.854], [8.664, 2.127, 10.913], [1.402, 8.136, 11.822], [10.249, 7.576, 11.472], [7.96, 9.428, 8.261], [0.629, 0.961, 11.739], [9.457, 7.898, 10.031], [6.523, 4.466, 5.77], [3.907, 4.44, 5.632], [3.986, 0.092, 5.878], [8.277, 9.026, 9.849], [1.427, 7.761, 5.804], [8.323, 10.082, 6.835], [6.435, 2.458, 12.107], [2.977, 5.932, 11.996], [5.176, 6.732, 5.87], [1.083, 5.178, 8.456], [6.45, 5.825, 7.988], [5.37, 0.556, 8.017], [7.524, 1.766, 19.802], [5.792, 5.55, 20.229], [7.482, 4.236, 22.126], [8.081, 8.097, 17.925], [2.148, 9.779, 18.215], [0.609, 8.505, 18.686], [7.483, 8.017, 23.505], [0.488, 6.77, 21.923], [3.983, 4.242, 22.135], [5.733, 5.353, 22.409], [3.981, 8.02, 23.51], [9.761, 3.88, 15.989], [5.733, 0.109, 22.417], [0.483, 4.241, 22.135], [9.232, 1.471, 23.897], [5.761, 2.852, 19.998], [2.232, 1.476, 23.905], [3.982, 2.772, 23.529], [5.733, 1.473, 23.895], [0.267, 6.844, 19.849], [7.572, 6.82, 19.627], [5.892, 8.039, 19.751], [2.233, 9.168, 23.942], [2.233, 3.921, 23.948], [1.959, 4.638, 16.385], [4.055, 0.429, 18.229], [9.229, 3.916, 23.947], [0.486, 9.495, 22.125], [3.975, 1.523, 21.942], [9.107, 8.141, 20.178], [2.231, 6.726, 23.888], [2.178, 0.423, 20.132], [7.481, 1.518, 21.94], [9.162, 2.797, 19.784], [2.234, 3.025, 20.118], [3.918, 3.116, 18.171], [0.533, 5.772, 18.19], [5.592, 4.251, 18.563], [8.148, 9.314, 15.02], [3.971, 6.771, 21.924], [9.266, 9.558, 18.754], [0.485, 8.018, 23.51], [5.735, 9.164, 23.937], [2.233, 0.114, 22.423], [7.483, 9.491, 22.119], [1.666, 1.773, 15.356], [2.456, 9.573, 16.337], [3.981, 9.495, 22.125], [0.155, 2.037, 16.45], [0.482, 2.771, 23.529], [3.894, 1.773, 19.824], [9.234, 6.721, 23.877], [0.451, 1.877, 19.822], [9.233, 5.352, 22.409], [2.232, 5.358, 22.414], [4.114, 6.869, 19.848], [5.62, 0.341, 20.298], [5.736, 3.918, 23.948], [9.169, 5.635, 20.242], [2.211, 5.874, 20.184], [5.731, 6.724, 23.875], [0.484, 1.523, 21.942], [7.483, 2.769, 23.525], [4.016, 5.667, 18.238], [9.298, 0.346, 20.317], [9.231, 9.162, 23.935], [7.477, 0.201, 18.448], [7.306, 7.833, 15.985], [9.234, 0.108, 22.418], [3.431, 8.379, 18.837], [7.481, 6.765, 21.921], [2.224, 4.393, 18.415], [9.527, 8.102, 12.755], [3.549, 7.091, 16.061], [7.861, 4.46, 16.378], [5.659, 9.666, 18.603], [8.428, 4.448, 11.668], [0.248, 0.517, 18.06], [7.048, 3.115, 17.67], [5.665, 8.819, 16.782], [4.618, 5.237, 10.001], [9.102, 1.094, 15.631], [8.774, 6.285, 15.954], [0.268, 5.749, 16.173], [1.783, 2.191, 10.564], [4.019, 0.882, 15.797], [2.568, 3.616, 13.968], [0.561, 9.204, 14.065], [5.641, 10.369, 12.231], [0.801, 2.966, 18.127], [8.997, 0.534, 13.096], [4.332, 1.774, 13.653]]}, "structure_after_r2SCAN": {"cell_angstrom": [10.5, 10.5, 29.0], "elements": "O O Si Si Si Si O Si O O O Si O O O O O O O O Si Si Si Si O O O O O O O Si O O O O O O Si O Si O O O Si Si Si Si O O Si Si Si O O O Si O O O O O O Si Si Si O O O O O O Hf O O O Hf O Hf O O Hf Hf O Hf O O O O Hf O Hf Hf O O O O O O O O O O O O O O O O Hf O O Hf Hf O Hf O O O O Hf Hf Hf O Hf Hf Hf Hf O O O O O O Hf O O O O Hf Hf O O Hf O Sr Sn Sn O O O O O O O Sn Sn Sr Sr Sr O O O O", "tags": "01000011111001110101001001000010001001101101101111101111101100010011000011211122222122212221112211222121211111121222211212121221121122211211212111111111111111111111", "positions_angstrom": [[1.488, 1.186, 6.851], [3.445, 1.222, 9.994], [5.208, 3.607, 6.196], [2.001, 6.512, 8.416], [0.108, 1.765, 7.546], [2.524, 10.424, 6.626], [0.512, 3.559, 11.331], [5.549, 1.298, 12.798], [5.77, 6.705, 14.477], [5.202, 4.898, 12.432], [3.94, 4.906, 14.756], [10.142, 4.735, 7.846], [2.964, 9.984, 8.144], [-0.043, 5.983, 11.351], [4.773, 9.386, 9.75], [8.895, 10.219, 10.566], [0.076, 7.246, 5.052], [0.925, 7.182, 14.897], [6.92, 10.474, 6.064], [6.486, 4.142, 14.594], [5.449, 0.636, 6.398], [6.545, 5.991, 6.337], [3.981, 4.819, 11.352], [3.738, 6.014, 6.06], [5.057, 3.62, 7.812], [6.666, 3.794, 9.796], [7.717, 6.801, 5.581], [5.443, 2.107, 5.719], [2.614, 6.814, 5.228], [1.752, 9.341, 5.694], [2.47, 7.236, 9.746], [5.653, 4.68, 8.875], [9.348, 0.839, 7.037], [1.266, 7.563, 7.42], [6.91, 8.462, 10.667], [9.539, 5.99, 7.025], [3.376, 6.123, 7.645], [4.188, 8.113, 11.771], [9.829, 4.576, 10.865], [9.103, 8.836, 6.167], [5.441, 9.025, 11.13], [0.416, 1.757, 9.115], [10.342, 3.314, 7.066], [6.402, 0.976, 14.209], [5.34, 5.161, 14.039], [9.23, 7.217, 5.981], [7.451, 3.215, 11.077], [7.911, 0.39, 14.352], [3.148, 3.448, 11.308], [9.379, 4.512, 9.282], [9.399, 0.896, 11.494], [4.172, 0.146, 9.023], [2.75, 7.416, 11.311], [6.552, 5.734, 17.456], [8.623, 2.128, 10.796], [1.358, 8.137, 11.789], [10.212, 7.571, 11.452], [7.96, 9.428, 8.261], [0.534, 0.914, 11.713], [9.471, 7.877, 9.987], [6.523, 4.466, 5.77], [3.907, 4.44, 5.632], [3.986, 0.092, 5.878], [8.254, 8.968, 9.818], [1.427, 7.761, 5.804], [8.323, 10.082, 6.835], [6.373, 2.424, 11.994], [2.896, 5.919, 11.938], [5.176, 6.732, 5.87], [1.083, 5.178, 8.456], [6.45, 5.825, 7.988], [5.37, 0.556, 8.017], [7.109, 1.844, 19.322], [5.355, 5.579, 19.796], [7.05, 4.271, 21.676], [7.671, 8.111, 17.552], [1.742, 9.808, 17.775], [0.202, 8.537, 18.243], [7.05, 8.052, 23.055], [0.055, 6.805, 21.474], [3.55, 4.277, 21.686], [5.301, 5.388, 21.959], [3.548, 8.055, 23.061], [9.412, 3.896, 15.561], [5.3, 0.143, 21.968], [0.05, 4.276, 21.685], [8.8, 1.506, 23.448], [5.314, 2.89, 19.603], [1.799, 1.511, 23.455], [3.55, 2.807, 23.079], [5.3, 1.508, 23.445], [-0.144, 6.874, 19.387], [7.162, 6.873, 19.222], [5.463, 8.064, 19.315], [1.8, 9.203, 23.492], [1.8, 3.955, 23.498], [1.526, 4.53, 15.951], [3.645, 0.456, 17.797], [8.796, 3.951, 23.497], [0.053, 9.53, 21.675], [3.542, 1.558, 21.492], [8.709, 8.193, 19.752], [1.799, 6.761, 23.439], [1.775, 0.44, 19.713], [7.049, 1.553, 21.49], [8.77, 2.836, 19.452], [1.828, 3.054, 19.688], [3.515, 3.141, 17.744], [0.171, 5.816, 17.725], [5.168, 4.274, 18.16], [7.837, 9.315, 14.77], [3.538, 6.806, 21.475], [8.873, 9.604, 18.313], [0.052, 8.053, 23.06], [5.302, 9.199, 23.487], [1.8, 0.149, 21.973], [7.05, 9.526, 21.669], [1.33, 1.651, 14.964], [2.126, 9.532, 15.918], [3.548, 9.53, 21.676], [-0.152, 2.099, 16.053], [0.05, 2.806, 23.08], [3.475, 1.802, 19.391], [8.801, 6.756, 23.427], [0.036, 1.894, 19.404], [8.8, 5.387, 21.959], [1.8, 5.393, 21.964], [3.683, 6.895, 19.41], [5.189, 0.374, 19.857], [5.303, 3.953, 23.498], [8.756, 5.676, 19.776], [1.787, 5.893, 19.749], [5.298, 6.759, 23.426], [0.052, 1.558, 21.493], [7.05, 2.804, 23.076], [3.6, 5.702, 17.803], [8.889, 0.378, 19.859], [8.799, 9.196, 23.485], [7.048, 0.209, 18.029], [6.958, 7.822, 15.642], [8.802, 0.143, 21.968], [3.009, 8.428, 18.455], [7.048, 6.8, 21.472], [1.816, 4.411, 17.988], [9.45, 8.174, 12.672], [3.258, 7.096, 15.634], [7.588, 4.469, 16.144], [5.244, 9.694, 18.183], [8.399, 4.402, 11.691], [-0.084, 0.551, 17.652], [6.766, 3.132, 17.469], [5.273, 8.833, 16.372], [4.566, 5.276, 9.917], [8.714, 1.092, 15.562], [8.444, 6.296, 15.642], [-0.073, 5.774, 15.7], [1.727, 2.132, 10.53], [3.764, 0.767, 15.372], [2.237, 3.596, 13.662], [0.497, 9.431, 13.852], [5.631, 10.325, 12.075], [0.35, 3.023, 17.748], [8.837, 0.628, 13.035], [4.086, 1.704, 13.274]]}, "run_times": ["melt and quench of 2 cells with the learned potential PET-MAD, 64 runs (164 atoms): 2,154 to 6,388 s each on 4 vCPUs (AMD EPYC, Intel Xeon).", "r²SCAN relaxation, 127 runs (164 atoms): 113 to 1,072 s each on 16 vCPUs (AMD EPYC, Intel Xeon).", "HSE06 single point, 3 runs (164 atoms): 432 to 1,224 s each on 16 vCPUs (AMD EPYC, Intel Xeon)."]}